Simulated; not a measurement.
{"fragment": "HI", "formula": "HI", "covered_by": "acac*, 4 in the cell, or 2.5 a nm²", "abbreviations": {"acac": "acetylacetonate, C5H7O2"}, "face": "Ru(0001)", "about": "Part of a network of reactions for the thermal atomic layer deposition of Ru on itself. The slab was cut from the crystal at rev-vdW-DF2's lattice (a = 2.711, c = 4.276 Å), and is 6.4 Å thick, with its lowest 50% of atoms held. In rev-vdW-DF2's tests of this slab with Cl, CO and an adatom, a finer k-mesh than the energies' moved an energy of adsorption by up to 0.01 eV (0.5%), a wider cell (where the site was the same) by 0.01 eV (0.6%), and more held layers by 0.07 eV (3.3%), where the percentages are of those energies' mean size.", "method": "Plane-wave PAW DFT in our DFT code. rev-vdW-DF2 made the structures and vibrations, from starts that learned potentials proposed, and r²SCAN+rVV10, optB88-vdW and RPBE are single points on those structures. optB88-vdW is close kin to rev-vdW-DF2, so their agreement shows little. RPBE has no dispersion, so it binds large fragments too weakly, to the slab and to each other. A star marks what is adsorbed. Energies are electronic, with no zero-point energy unless they say so. PET-MAD ran with D3 dispersion. The slab is Ru100, with its lowest 50 atoms held, in a cell of 1.59 nm² by 25 Å, with a dipole correction. Its k-mesh is 2×2 shifted for structures and 3×3 shifted for energies, which are extrapolated from a Gaussian smearing of 0.2 eV. Each energy had a search for lower electronic states. rev-vdW-DF2's also tested for a magnet, and the other methods have spin only where it found one. In a bond or a structure the slab's atoms are marked (s) and the layer's (l), and z is from the slab's highest atom under the layer alone. Atoms count as bonded within 1.22 times the sum of their covalent radii plus 0.1 Å, and hollows of different stacking aren't told apart. Wavenumbers are with the slab held still, so by the reduced mass the stretch of a bond to one of its atoms is too low, by up to about half where that atom is much the lighter. The layer is held still too, so the stretch of a heavy atom's bond to one of its light atoms can be several times too low. The layer's copies are spectators, and whatever the equation names is added to them. Every structure has that same count, which stay whole on the slab but are arranged anew, and its energy is taken against the layer alone, as its own search arranged it, which needn't be the lowest way. What is added can squeeze the spectators into the rest of a small cell, which can cost more than on a wide face at this coverage. Only a metal atom that is added, bare or in a complex, may bond to spectators, and not if one of its ligands is their like. Any other bond to one counts as another species, and so as another step. Whether such a layer would form, or last at a process's temperature, isn't tested here.", "the_layer_alone_in_rev-vdW-DF2": {"copies_by_their_bonds": {"C to 1 Ru (×2); O to 1 Ru (×2)": 2, "C to 1 Ru (×3); O to 1 Ru; O to 2 Ru": 1, "C to 1 Ru; H to 1 Ru (×2); O to 1 Ru (×2)": 1}}, "known_errors": ["Against 9 binding energies of H, O and small molecules on Ru, Rh and Ir, derived from measurements, the mean absolute error was 0.33 eV (29% of the mean size) in rev-vdW-DF2, 0.49 (43%) in r²SCAN+rVV10, 0.33 (29%) in optB88-vdW and 0.29 (25%) in RPBE. In rev-vdW-DF2, all of them were too strong. RPBE's error is mostly that of NH₃ and two alkanes, which it binds too weakly or not at all. In rev-vdW-DF2, 7 differences between them of over 0.2 eV (0.61 on average) were 25% off, and 100% had the right sign. So rev-vdW-DF2 missed our pass mark (0.2 eV and 25%, with differences under 50% off and 85% right in sign). Trends between faces are barely tested. No measured case had a halogen, a precursor or a large ligand, or was on Mo or a compound.", "That check is of clean faces. Among spectators only two values were checked, water's binding among O on Ru and CO's barrier to burning among O on Rh (with 0.44 of a layer, against the measured 0.5), and the mean absolute error was 0.18 eV (20% of the mean size) in rev-vdW-DF2, 0.33 (37%) in r²SCAN+rVV10, 0.18 (21%) in optB88-vdW and 0.27 (30%) in RPBE. These are too few for a pass.", "A lower arrangement may exist. A fragment that is no step's reactant has seldom had such a start.", "Of 161 random states and tops on covered faces, a search twice as long from another seed found one lower by over 0.1 eV for 29 (18%), by 1.12 eV at most, and only a higher one for 25. It found one for 1 of the 2 that had none.", "In 14 random cases with no spin in the narrower cells, VASP's r²SCAN+rVV10 gave the saddles' heights over their two ends within 0.008 eV of this program's on average (1.0% of their mean size), and 0.04 eV at worst."], "search": "The learned potential PET-MAD relaxed 69 starts, and then 32 changes to the lowest. Some were set aside, as it bonded to a spectator (28 starts); it broke up (17 starts). Another learned potential relaxed the lowest again. DFT relaxed 4 of the proposed structures.", "reaction": "HI(g) → HI*", "its_energy_eV": {"covered": {"rev-vdW-DF2": -0.5, "r²SCAN+rVV10": -0.53, "optB88-vdW": -0.61, "RPBE": -0.1, "range": "0.51 eV, 117% of their mean size (0.11 eV without RPBE)", "signs": "agree"}, "clean": {"rev-vdW-DF2": -0.78, "r²SCAN+rVV10": -0.9, "optB88-vdW": -0.77, "RPBE": -0.17}}, "in_rev-vdW-DF2": {"bonded": "it lies clear of the slab", "bonded_on_the_clean_face": "I to 1 Ru", "bonds_to_the_slab_Å": "none, and the nearest contact is 3.60 Å", "own_bonds_Å": {"I1–H2": 1.69}, "bader_charge_e": -0.02, "bader_charges_e": {"I1": -0.15, "H2": 0.13}, "work_function_eV": {"the_layer_alone": 3.63, "with_it": 4.01}, "wavenumbers_cm-1": "26 34 46 421 552 1664", "to_the_nearest_spectators_Å": ["H2–O(l) 1.74", "I1–H(l) 3.17", "I1–H(l) 3.18"], "structure_Å": "I1 0.00 0.00 4.96; H2 -0.44 -0.23 3.35; O(l) -1.22 -0.90 1.94; H(l) -1.95 2.20 3.78; H(l) 2.52 1.17 3.41"}, "notes": ["Some of the clean face's values are from a cell of another width.", "HI* is bound differently on the clean face (I to 1 Ru), so the two faces' values are of unlike states."], "doubts": ["Some of these results are doubtful; see the notes after them."], "notes_on_the_results": {"doubts": ["In rev-vdW-DF2 3 of 4 starts of HI* didn't stay as they were. The lowest of those became H* + I*, 1.78 eV below the given state, which may be short-lived.", "In rev-vdW-DF2 2 of 3 starts of HI* on the clean face didn't stay as they were. The lowest of those became H* + I*, 2.30 eV below the given state, which may be short-lived."]}, "run_times": ["a search for a fragment's layers with the learned potential PET-MAD (226 atoms): 8,138 s on 16 vCPUs (AMD EPYC).", "anneals by molecular dynamics, and relaxations with a learned potential, and not DFT (156 atoms): 108 s on one shared H100.", "relaxations with a learned potential, and not DFT, 2 runs (156 to 158 atoms): 3 to 4 s each on one shared H100.", "rev-vdW-DF2 relaxation of a slab in our DFT code, 8 runs (156 to 158 atoms): 301 to 1,219 s each on 16 vCPUs (AMD EPYC, Intel Xeon).", "a run of our DFT code that needed more memory, 2 runs (156 to 158 atoms): 332 to 382 s each on 16 vCPUs (AMD EPYC).", "rev-vdW-DF2 single point on a slab in our DFT code, with a search for lower electronic states, 2 runs (156 to 158 atoms): 434 to 546 s each on 32 vCPUs (AMD EPYC).", "a search for a fragment's poses with the learned potential PET-MAD (102 atoms): 327 s on 16 vCPUs (Intel Xeon).", "a search for a fragment's poses among spectators with the learned potential PET-MAD (158 atoms): 989 s on 16 vCPUs (AMD EPYC).", "rev-vdW-DF2 single point on a slab in our DFT code, with a search for lower electronic states, 2 runs (156 atoms): 96 to 1,074 s each on 16 vCPUs (AMD EPYC).", "r²SCAN+rVV10 single point on a slab in our DFT code, with a search for lower electronic states, 2 runs (156 to 158 atoms): 575 to 711 s each on 16 vCPUs (AMD EPYC).", "optB88-vdW single point on a slab in our DFT code, with a search for lower electronic states, 2 runs (156 to 158 atoms): 174 to 177 s each on 16 vCPUs (AMD EPYC).", "RPBE single point on a slab in our DFT code, with a search for lower electronic states, 2 runs (156 to 158 atoms): 143 to 188 s each on 16 vCPUs (AMD EPYC, Intel Xeon).", "rev-vdW-DF2 force constants of an adsorbate by finite differences in our DFT code (158 atoms): 1,024 s on 16 vCPUs (Intel Xeon)."]}